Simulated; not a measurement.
{"formula": "RbAg2CuSe2", "space_group": "Pnnm", "property": "band gap", "method": {"name": "HSE06, without phonons or spin–orbit coupling, but for the values that name the coupling", "program": "dft", "known_error": "In our tests on 80 compounds of Cu or Ag, HSE06 missed the measured gap by 0.35 eV on average, and was usually too narrow."}, "notes": ["Coordinates of k are in the reciprocal axes of the conventional cell."], "values": {"band_gap_eV": 1.38, "gap_type": "indirect", "valence_top_at": "Γ", "conduction_bottom_at": "zone-boundary point k = (0, 0.5, 0.5)", "least_direct_gap_eV": 1.55, "least_direct_gap_at": "Γ", "band_gap_with_spin_orbit_eV": 1.34}, "structure": {"cell": {"a": 7.193, "b": 9.275, "c": 4.572}, "sites": [["Rb", "2a", 0, 0, 0], ["Ag", "4g", 0.4639, 0.1588, 0], ["Cu", "2c", 0, 0.5, 0], ["Se", "4g", 0.2186, 0.6758, 0]], "relaxed_in": "r²SCAN+rVV10", "starting_structure": "a calculated one from the Alexandria database"}, "ground_state": {"method": "r²SCAN+rVV10", "program": "dft", "energy_above_hull_meV_per_atom": 73, "band_gap_eV": 0.8, "magnetic_order": "none"}, "notes_on_the_results": {"notes": ["The gap with spin–orbit coupling is HSE06's, less the 0.04 eV that the coupling takes from the gap in r²SCAN on this structure."]}, "run_times": {"this_property": ["HSE06 single point with band energies (12 atoms, 72 k-points, bands at 6 k-points): 73 s on 16 vCPUs (Intel Xeon).", "r²SCAN single point, 2 runs (12 atoms): 15 s (36 k-points) and 30 s (120 k-points) on 4 vCPUs (Intel Xeon).", "r²SCAN single point with band energies (12 atoms, 90 k-points, bands at 105 k-points): 26 s on 16 vCPUs (Intel Xeon).", "r²SCAN single point with band energies, 3 runs (12 atoms, 90 k-points): from 25 s (bands at 15 k-points) to 36 s (bands at 27 k-points) on 4 vCPUs (Intel Xeon), summing to 87 s.", "r²SCAN+SOC single point with band energies (12 atoms, 48 k-points, with a search for the band edges over many further k-points): 28 s on 16 vCPUs (Intel Xeon).", "Together these used 43 vCPU-minutes.", "Of these, the runs added for a study of the band edges with spin–orbit coupling (methods run: r²SCAN, r²SCAN+SOC) used 23 vCPU-minutes.", "A calculation may also rest on runs that weren't added for it."]}}